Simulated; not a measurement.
{"conductor": "Ru (hcp)", "boundary": "Σ7 (0001) twist boundary", "disorientation_deg": 21.8, "guest": "O", "series": ["The resistance that guests add to the Σ7 (0001) twist boundary of Ru (hcp)", "The resistance that O adds to conductors' grain boundaries"], "method": "Landauer transmission at zero bias between two semi-infinite perfect crystals, from plane-wave PAW DFT in our DFT code, in r²SCAN, PBEsol and LAK (the meta-GGA of Lebeda, Aschebrock and Kümmel), all on one structure. The junction's potential comes from a slab of 162 atoms, with about 15 Å or more of each crystal, k-points that span 38 Å or more, a Gaussian smearing of 0.1 eV and no search for lower electronic states. Each crystal's potential comes from a bulk run of its own. The plane waves fade out smoothly around 540 eV in r²SCAN, 510 eV in PBEsol and 570 eV in LAK. The conductance per area, G, is averaged over the electrons' energies at 300 K, with the atoms at rest, and is summed over 661 inequivalent k-points in r²SCAN, which the program refined. With G₁ and G₂ the perfect crystals' ballistic conductances, the specific resistance is 1/G − (1/G₁ + 1/G₂)/2, a formula that takes the arriving electrons' directions to be randomised. 1 fΩ m² is 10⁻¹⁵ Ω m². Those sizes and methods are of the cell with 2.26 guests per nm². The clean boundary has the same cutoffs, in its own repeat.", "structure_found_by": "The clean boundary is flat, ordered and at 0 K. 5,149 trials on interatomic potentials, ranked by the learned potential PET-MAD, proposed its forms. r²SCAN relaxed the best in a periodic bicrystal, whose boundaries are about 13 Å apart, and this is the lowest that ended soundly, or the simplest that ties with it. It was then set between two perfect crystals at r²SCAN's lattice, which were held at the offset of that bicrystal's grains, and r²SCAN relaxed the 17 Å between them again, in a slab with about 7 Å or more of each. At 0.75 guests per nm², a learned potential proposed the guest's sites, r²SCAN relaxed 20 of them, and the lowest sound one was taken. Each denser cell starts from that site in a smaller repeat, with no new search, so it needn't be the lowest form at its coverage, and whether it would form wasn't calculated. Every cell was relaxed as a bicrystal with guests at one of its two boundaries, whose grains could part and slide, and then between perfect crystals as the clean one was. The guests are an ordered array, and not a random one. The dilute guest had no moment over 0.1 μB, so no cell has spin.", "tests": "On 15 ordered grain boundaries in 11 conductors, 25 Å of each crystal in the slab changed the resistance by at most 0.5%. Relaxing a region about 10 Å thicker around each of those boundaries changed its resistance by at most 2%. As a second code, SIESTA with TBtrans repeated 200 of our smaller ordered boundaries in PBEsol, on the same structures and by the same formula. Of those, 95 had a guest, and 183 were drawn at random. It gave no result on 2 more. Our DFT code's whole resistance differed from SIESTA's by a median 1.3%, and by at most 20%. In seven null tests, in which the guest was the host's own atom in a shaken supercell, the resistance came within 1.5% of the clean boundary's, and our margin for a real change is twice that. Without the refined run, what the guests add in the main method moved by a median 0.2% of the clean boundary's resistance, and by at most 3%, in 51 cells of 19 cases. A null test at copper's coherent twin was then 3.6% off, so without that run the margin is 7% at a boundary that reflects under a tenth.", "lab_check": "We found no usable measurement of what a known amount of an impurity adds to a boundary's resistance. On elemental metals' clean boundaries this method missed its lab check, as in earlier studies, since real polycrystals resisted up to several times as much.", "the_dilute_site": {"about": "In r²SCAN, PBEsol and RPBE, on r²SCAN's structures, scaled to each method's lattice, at a fixed length and at 0 K. A negative energy favours the boundary over the guest's lowest site in the bulk. In 20 tests, twice the area moved such an energy by about 0.04 eV on average (3 to 6% of the mean size), and by 0.2 eV at most. The lab check above isn't of these energies.", "sort": "an added atom", "distance_from_the_boundary's_plane_A": 0.32, "segregation_energy_eV": {"r²SCAN": -1.23, "PBEsol": -1.31, "RPBE": -1.15}}, "by_coverage": [{"guests_per_nm2": 0.75, "guests'_spacing_along_their_rows_and_between_those_A": [12.4, 10.8], "doubts": ["Some of these results are doubtful; see the notes after them."], "results": {"r²SCAN": {"specific_resistance_fOhm_m2": 0.603, "conductance_per_fOhm_m2": 0.8359, "perfect_crystal's_ballistic_conductance_per_fOhm_m2": 1.69, "percent_of_channels_reflected": 50.4, "percent_that_must_reflect_for_want_of_a_channel_at_the_same_wavevector_of_this_cell": 2.0, "program's_estimate_of_the_k_sum's_error_in_the_conductance_percent": 0.7}, "PBEsol": {"specific_resistance_fOhm_m2": 0.603, "conductance_per_fOhm_m2": 0.8332, "perfect_crystal's_ballistic_conductance_per_fOhm_m2": 1.68, "percent_of_channels_reflected": 50.3, "percent_that_must_reflect_for_want_of_a_channel_at_the_same_wavevector_of_this_cell": 2.0, "program's_estimate_of_the_k_sum's_error_in_the_conductance_percent": 0.7}, "LAK": {"specific_resistance_fOhm_m2": 0.607, "conductance_per_fOhm_m2": 0.8352, "perfect_crystal's_ballistic_conductance_per_fOhm_m2": 1.69, "percent_of_channels_reflected": 50.7, "percent_that_must_reflect_for_want_of_a_channel_at_the_same_wavevector_of_this_cell": 3.0, "program's_estimate_of_the_k_sum's_error_in_the_conductance_percent": 0.7}}, "clean_boundary's_specific_resistance_fOhm_m2": {"r²SCAN": 0.627, "PBEsol": 0.625, "LAK": 0.633}, "added_resistance_fOhm_m2": {"r²SCAN": -0.024, "PBEsol": -0.022, "LAK": -0.026}, "added_as_percent_of_the_clean": {"r²SCAN": -4, "PBEsol": -3, "LAK": -4}, "agreement": "All 3 methods with a value have it lower the resistance, by 3% to 4%.", "in_r²SCAN": {"guest's_neighbours_within_1.25_times_its_shortest_bonds_A": {"Ru": [2.08, 2.08, 2.09, 2.09, 2.09, 2.1]}, "widening_over_the_clean_boundary_A": 0.05, "grains'_slide_from_the_start_A": 0.6, "largest_change_in_a_distance_under_3.5_A_from_the_start_A": 0.63, "guest's_Bader_charge_e": -1.03}, "notes_on_the_results": {"doubts": ["From its start at the searched site the grains slid by 0.6 Å, and neighbours' distances changed by up to 0.6 Å. So the boundary has changed its form, and the added resistance includes that.", "In r²SCAN and PBEsol and LAK this cell or the clean one lacks the second, refined self-consistent run, so their difference is less sure."]}}, {"guests_per_nm2": 2.26, "guests'_spacing_along_their_rows_and_between_those_A": [7.2, 6.2], "doubts": ["Some of these results are doubtful; see the notes after them."], "results": {"r²SCAN": {"specific_resistance_fOhm_m2": 0.599, "conductance_per_fOhm_m2": 0.839, "perfect_crystal's_ballistic_conductance_per_fOhm_m2": 1.69, "percent_of_channels_reflected": 50.2, "percent_that_must_reflect_for_want_of_a_channel_at_the_same_wavevector_of_this_cell": 4.0, "program's_estimate_of_the_k_sum's_error_in_the_conductance_percent": 0.6}, "PBEsol": {"specific_resistance_fOhm_m2": 0.602, "conductance_per_fOhm_m2": 0.8344, "perfect_crystal's_ballistic_conductance_per_fOhm_m2": 1.68, "percent_of_channels_reflected": 50.2, "percent_that_must_reflect_for_want_of_a_channel_at_the_same_wavevector_of_this_cell": 4.0, "program's_estimate_of_the_k_sum's_error_in_the_conductance_percent": 0.5}, "LAK": {"specific_resistance_fOhm_m2": 0.601, "conductance_per_fOhm_m2": 0.8395, "perfect_crystal's_ballistic_conductance_per_fOhm_m2": 1.69, "percent_of_channels_reflected": 50.4, "percent_that_must_reflect_for_want_of_a_channel_at_the_same_wavevector_of_this_cell": 4.0, "program's_estimate_of_the_k_sum's_error_in_the_conductance_percent": 0.7}}, "clean_boundary's_specific_resistance_fOhm_m2": {"r²SCAN": 0.627, "PBEsol": 0.625, "LAK": 0.633}, "added_resistance_fOhm_m2": {"r²SCAN": -0.028, "PBEsol": -0.023, "LAK": -0.032}, "added_as_percent_of_the_clean": {"r²SCAN": -5, "PBEsol": -4, "LAK": -5}, "agreement": "All 3 methods with a value have it lower the resistance, by 4% to 5%.", "in_r²SCAN": {"guest's_neighbours_within_1.25_times_its_shortest_bonds_A": {"Ru": [2.08, 2.08, 2.08, 2.09, 2.09, 2.09]}, "widening_over_the_clean_boundary_A": 0.11, "grains'_slide_from_the_start_A": 0.6, "largest_change_in_a_distance_under_3.5_A_from_the_start_A": 0.93, "guest's_Bader_charge_e": -1.03}, "notes_on_the_results": {"doubts": ["From its start at the searched site the grains slid by 0.6 Å, and neighbours' distances changed by up to 0.9 Å. So the boundary has changed its form, and the added resistance includes that.", "In r²SCAN and PBEsol and LAK this cell or the clean one lacks the second, refined self-consistent run, so their difference is less sure."]}}], "the_boundary": {"about": "In r²SCAN, for the clean boundary in the periodic bicrystal. A bond joins atoms within 3.24 Å. An atom is disturbed if its neighbours lie, as a root mean square, over a tenth of the shortest bond from their places in either grain.", "lattice_constants_A": [2.704, 2.704, 4.262], "energy_J_m2": 1.159, "excess_volume_A3_per_A2": 0.14, "repeat's_area_A2": 44.3, "the_boundary's_plane_is": "no mirror or glide plane", "disturbed_atoms_per_nm2": 31.6, "net_bonds_missing_per_nm2": 6.8, "shortest_distances_A": {"bicrystal": {"Ru–Ru": 2.48}, "bulk": {"Ru–Ru": 2.64}}}, "structure_at_2.26_guests_per_nm2": {"guest's_place_among_the_atoms_between_counted_from_0": 28, "repeat_in_the_plane_A": [[6.1959, -3.5772, 0.0], [6.1959, 3.5772, 0.0]], "lower_crystal": {"fills_the_heights_below_A": 4.334, "vectors_A": [[2.6554, -0.511, 0.0], [-0.8851, 2.5551, 0.0], [0.0, 0.0, 4.2623]], "atoms_A": [["Ru", -2.38, 1.471, 5.4], ["Ru", -1.2, 0.449, 7.531]]}, "atoms_between_A": [["Ru", 3.816, -2.106, 5.406], ["Ru", 2.931, 0.452, 5.4], ["Ru", 8.243, -0.573, 5.4], ["Ru", 7.356, 1.983, 5.408], ["Ru", 6.472, -2.616, 5.406], ["Ru", 5.585, -0.061, 5.406], ["Ru", 4.699, 2.493, 5.4], ["Ru", 8.535, 0.957, 7.545], ["Ru", 9.421, -1.593, 7.553], ["Ru", 5.877, 1.476, 7.545], ["Ru", 11.194, 0.454, 7.549], ["Ru", 1.459, -0.058, 7.545], ["Ru", 4.111, -0.575, 7.549], ["Ru", 6.762, -1.081, 7.549], ["Ru", 2.948, 0.465, 9.658], ["Ru", 4.678, 2.505, 9.658], ["Ru", 8.242, -0.594, 9.659], ["Ru", 7.355, 1.985, 9.661], ["Ru", 5.57, -0.06, 9.678], ["Ru", 6.477, -2.602, 9.678], ["Ru", 3.822, -2.116, 9.678], ["Ru", 5.784, 1.464, 11.706], ["Ru", 8.59, 0.885, 11.706], ["Ru", 1.493, 0.027, 11.707], ["Ru", 4.162, -0.615, 11.813], ["Ru", 11.202, 0.52, 11.814], ["Ru", 6.699, -1.105, 11.814], ["Ru", 9.419, -1.592, 11.841], ["O", 7.352, 1.984, 12.974], ["Ru", 5.284, -1.593, 14.116], ["Ru", 3.501, 0.519, 14.142], ["Ru", 8.004, -1.106, 14.143], ["Ru", 10.542, -0.615, 14.143], ["Ru", 6.115, 0.885, 14.246], ["Ru", 8.918, 1.465, 14.247], ["Ru", 0.817, 0.025, 14.246], ["Ru", 2.03, 0.973, 16.276], ["Ru", 4.686, 1.46, 16.276], ["Ru", 9.133, -0.06, 16.276], ["Ru", 6.459, -0.594, 16.298], ["Ru", 7.348, 1.984, 16.294], ["Ru", 3.829, -1.075, 16.298], ["Ru", 5.561, -3.112, 16.298], ["Ru", 5.283, -1.594, 18.411], ["Ru", 8.827, 1.476, 18.416], ["Ru", 3.509, 0.453, 18.411], ["Ru", 0.851, -0.059, 18.416], ["Ru", 6.169, 0.955, 18.416], ["Ru", 10.592, -0.577, 18.411], ["Ru", 7.942, -1.082, 18.411], ["Ru", 6.461, -0.573, 20.555], ["Ru", 4.691, 1.471, 20.549], ["Ru", 9.119, -0.062, 20.549], ["Ru", 7.348, 1.983, 20.549], ["Ru", 5.578, -3.126, 20.555], ["Ru", 3.808, -1.084, 20.555], ["Ru", 2.036, 0.962, 20.549]], "upper_crystal": {"fills_the_heights_above_A": 21.618, "vectors_A": [[2.6554, 0.511, 0.0], [-1.7702, 2.0441, 0.0], [0.0, 0.0, 4.2623]], "atoms_A": [["Ru", 0.266, 3.004, 16.29], ["Ru", 1.742, 2.493, 18.421]]}}, "run_times": ["r²SCAN relaxation between two leads, in our DFT code (105 atoms): 12 s on one H200.", "r²SCAN relaxation of a bicrystal and its third vector, in our DFT code, 4 runs (84 to 253 atoms): 58 to 1,823 s each on 32 vCPUs (AMD EPYC 9755, Intel Xeon).", "r²SCAN relaxation between two leads, in our DFT code, in which at least one calculation stopped for want of memory: 743 s on 32 vCPUs (Intel Xeon).", "r²SCAN relaxation between two leads, in our DFT code (316 atoms): 2,334 s on 32 vCPUs (AMD EPYC).", "r²SCAN transmission in our DFT code, 3 runs (161 to 484 atoms): 116 to 2,257 s each on one H100.", "PBEsol transmission in our DFT code, 3 runs (161 to 484 atoms): 86 to 2,549 s each on one H100.", "LAK transmission in our DFT code, 3 runs (161 to 484 atoms): 118 to 3,126 s each on one H100.", "r²SCAN relaxation between two leads, in our DFT code (106 atoms): 21 s on one H100."]}